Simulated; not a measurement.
{"formula": "Ba6SrZr(BO3)6", "space_group": "R-3", "property": "point defect", "of": {"defect": "Ba vacancy"}, "method": {"name": "HSE06 supercell at one k-point, with the atoms held where r²SCAN left them after a search in PBEsol, and corrected for its size", "program": "VASP 6.6.1, with our DFT code for the band gap and the permittivities, and pydefect 0.10.1 for the correction", "known_error": "This sort of defect wasn't checked systematically, but donors' levels deeper than 0.1 eV were 0.3 eV from measured ones on average, and anion vacancies' 0.5 eV; it binds localised holes less deeply than our study in r²SCAN, by up to 2 eV in the widest gaps."}, "notes": ["Charges from +2 to −2 were calculated, in a supercell of 64 atoms whose images lie 9.9 Å apart. There, at one mean-value k-point, away from Γ, VASP relaxed 48 defect structures with PBEsol, and then, with r²SCAN, the best at each charge that the defect held. A relaxation stops, often at its first step in the second functional, once it is predicted to gain under 4 meV more in the first or 8 meV in the second, and that gain is counted. One that runs out of steps may have up to 50 meV left. The size correction (after Kumagai and Oba) uses a static permittivity of 11.6 to 12.1 by axis.", "Only the nearest neighbours are listed, so longer bonds may be left out.", "The remaining notes are on the crystal's structure and ground state.", "The gap in r²SCAN is typically 20 to 30% too narrow, by our tests."], "caution": "Some of these results are doubtful; see the notes after them.", "structure": {"cell": {"a": 12.982, "c": 9.627}, "sites": [["Ba", "18f", 0.0371, 0.4678, 0.3092], ["Sr", "3a", 0, 0, 0], ["Zr", "3b", 0, 0, 0.5], ["B", "18f", 0.0596, 0.1925, 0.2433], ["O", "18f", 0.0092, 0.2575, 0.1995], ["O", "18f", 0.0377, 0.8692, 0.1605], ["O", "18f", 0.0423, 0.1517, 0.3822]], "relaxed_in": "r²SCAN", "starting_structure": "a calculated one from the Materials Cloud three-dimensional crystals database, as copied in the data set Massive Atomic Diversity"}, "values": {"host_band_gap_eV": 5.88, "stable_charges": [0, -1, -2], "further_charges_may_be_stable": true, "transition_levels": [{"charges": "0/-1", "above_valence_band_eV": 1.09, "below_conduction_band_eV": 4.78}, {"charges": "-1/-2", "above_valence_band_eV": 1.15, "below_conduction_band_eV": 4.72}]}, "ground_state": {"method": "r²SCAN", "program": "our DFT code", "energy_above_hull_meV_per_atom": 0, "magnetic_order": "none"}, "notes_on_the_results": {"notes": ["VASP then ran HSE06 on three of the defect's structures and on the perfect cell, with the atoms held. Those are the states that were stable in r²SCAN or might become so, and the hybrid hasn't tested any other charge. The valence-band top is the perfect cell's highest level, moved by r²SCAN's step from its k-point to the true top, and the gap of 5.9 eV is HSE06's by our DFT code.", "As the Fermi level rises through the gap, the defect's charge goes from 0 to −1, then −2. (0/−1) lies 1.09 eV above the valence-band top and 4.78 eV below the conduction-band bottom. (−1/−2) lies 1.15 eV above the valence-band top and 4.72 eV below the conduction-band bottom. No positive state was found to be stable in the gap.", "Counting from the valence-band top, the study from r²SCAN's energies, in the same gap, has (0/−1) unsettled at 0.19 eV; (−1/−2) at 1.90 eV. That study's energy at a charge of −1 isn't plain r²SCAN's, whose self-interaction tends to spread a carrier. The trapped hole's energy is taken from its orbital, as calculated in the same structure without that carrier.", "At a charge of −2, its 9 nearest O (at first 2.62 to 3.06 Å away) move by up to 0.4 Å outwards, and its 2 nearest B (at first 3.13 Å away) move about 0.05 Å outwards. At a charge of −1, with one unpaired electron and 63% of the atoms' spin on one O, its 9 nearest O (at first 2.62 to 3.06 Å away) move by up to 0.4 Å outwards and 0.1 Å inwards, and its 2 nearest B (at first 3.13 Å away) move about 0.05 Å outwards. At a charge of 0, one O atom nearby moves 1.9 Å towards the site, and then has 1 B at 1.47 Å and 1 O at 1.48 Å.", "At a charge of 0, HSE06 leaves a force of 1.0 eV/Å, net of any in the perfect cell, on an atom, so that state might gain up to some tenths of an eV by relaxing. With self-interaction taken out, the study in r²SCAN traps a hole 1.90 eV from the valence-band top, at a charge of −1. Methods can differ by half an eV or more on such a carrier, even on one structure.", "At a charge of +1 at least one starting structure didn't settle, or rearranged the whole cell, and is left out. At a charge of 0 or above, the vacancy's holes can bond the anions around it in many ways. So further starting structures brought those anions together, or moved one towards the empty site. The most promising new structures, if any, were also relaxed in r²SCAN, and count where it finds them clearly lower. A still lower one isn't ruled out. At a charge of +1, r²SCAN's own state would be stable. It is left out, since this method can't put a further hole's energy on the same footing as the trapped first one's, so the defect may well turn positive.", "The charge −1 is stable by only 0.03 eV, which is within this method's error, so it may not be stable at all. HSE06 often makes so wide a gap too narrow, by a few tenths of an eV or, in the widest, by over 2 eV, so levels may lie further from one edge or both than is given, and one just inside the true gap may be missed."]}, "run_times": {"this_property": ["Our DFT code, r²SCAN single point (32 atoms, 3×3×3 k-mesh): 8 s on 4 vCPUs (AMD EPYC).", "Our DFT code, HSE06 single point with band energies (32 atoms, 3×3×3 k-mesh, bands at 2 k-points): 2.4 min on 16 vCPUs (AMD EPYC).", "Our DFT code, r²SCAN single point with band energies (32 atoms, 54 k-points, bands at 4 k-points): 21 s on 4 vCPUs (Intel Xeon 6975P-C).", "Our DFT code, r²SCAN DFPT Γ-point phonons, permittivity and Born charges with their ground state (32 atoms, 3×3×3 k-mesh, further k-points of its own for the field's response): 65 s on 16 vCPUs (AMD EPYC).", "pydefect, finite-size charge corrections, 44 runs: 2 to 7 s each on 4 vCPUs, summing to 2.0 min.", "Its runs, timed or not, include those on the perfect crystal, and the semilocal search for the defect's structures."]}}